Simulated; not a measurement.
{"formula": "Y3Ge6N11", "space_group": "P4bm", "property": "band gap under pressure", "method": {"name": "r²SCAN, from cells of slightly less and more volume with the shape and atoms relaxed, at 0 K", "program": "dft", "known_error": "In our tests of r²SCAN on nine mostly stiff crystals without moments, the gap's dE/d ln V was on average 1.0 eV from the measured one and its dE/dP 7 meV per GPa, though a soft crystal's error per GPa can be many times that."}, "notes": ["The remaining notes are on the crystal's structure and ground state.", "The gap in r²SCAN is typically 20 to 30% too narrow, by our tests."], "caution": "Some of these results are doubtful; see the notes after them.", "values": {"gap_slope_with_pressure_meV_per_GPa": null, "gap_slope_with_log_volume_eV": null, "least_direct_gap_slope_with_log_volume_eV": -1.8, "hydrostatic_bulk_modulus_GPa": 89.4}, "structure": {"cell": {"a": 10.261, "c": 5.107}, "sites": [["Y", "2a", 0, 0, 0], ["Y", "4c", 0.1824, 0.6824, 0.0075], ["Ge", "4c", 0.379, 0.879, 0.0792], ["Ge", "8d", 0.0799, 0.2071, 0.5624], ["N", "2b", 0.5, 0, 0.1345], ["N", "4c", 0.3506, 0.8506, 0.726], ["N", "8d", 0.0795, 0.8165, 0.7082], ["N", "8d", 0.0857, 0.2123, 0.2026]], "relaxed_in": "r²SCAN", "starting_structure": "a calculated one from the Materials Project"}, "ground_state": {"method": "r²SCAN", "program": "dft", "energy_above_hull_meV_per_atom": 34, "band_gap_eV": 3.24, "magnetic_order": "none"}, "notes_on_the_results": {"notes": ["With 2% less and more volume (steps of 0.02 in ln V), and the shape and atoms relaxed, the pressure changes by +1.78 and −1.80 GPa, which is a bulk modulus of 89.4 GPa. Each 1% of volume changes a by 0.36% and c by 0.29%.", "The r²SCAN gap changes by +53 meV when squeezed and by −75 meV when stretched. Those make no single slope. The squeezed side alone gives a dE/d ln V of −2.67 eV and the stretched side −3.73, and neither counts as a result.", "The least direct gap changes by +35 meV when squeezed and by −37 meV when stretched, so its dE/d ln V is −1.80 eV and its dE/dP is 20.2 meV per GPa.", "A small strain leads to a lower energy, so the structure may be unstable, and these results are for it with its symmetry kept."]}, "run_times": {"this_property": ["r²SCAN relaxation in a fixed cell, 5 runs (40 atoms, 72 k-points): from 37 s (3 steps) to 85 s (5 steps) on 16 vCPUs (AMD EPYC), summing to 5.1 min.", "r²SCAN single point with band energies, 3 runs (40 atoms, 24 k-points, bands at 11 k-points): 13 to 21 s each on 16 vCPUs (AMD EPYC), summing to 53 s.", "Together these used 96 vCPU-minutes."]}}